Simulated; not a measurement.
{"formula": "TiTeSe4", "space_group": "C2/m", "property": "effective masses", "method": {"name": "r²SCAN+rVV10 without spin–orbit coupling or phonons, as the bare bands' conductivity masses, averaged over each edge's carriers at 300 K", "program": "The DFT code and BoltzTraP2 26.3.1"}, "notes": ["The layers lie in the bc plane.", "A carrier's mass is the harmonic mean over directions.", "The distance to the next band is the least at one k-point, among the states within 0.1 eV of the edge.", "Spin–orbit coupling on its heavy atoms can change the masses markedly.", "Coordinates of k are in the reciprocal axes of the conventional cell."], "caution": "Some of these results are doubtful; see the notes after them.", "structure": {"cell": {"a": 12.516, "b": 3.731, "c": 6.668, "beta": 99.5}, "sites": [["Ti", "2a", 0, 0, 0], ["Te", "2d", 0, 0.5, 0.5], ["Se", "4i", 0.1273, 0, 0.3449], ["Se", "4i", 0.3795, 0, 0.1154]], "relaxed_in": "r²SCAN+rVV10", "starting_structure": "a calculated one from the Open Quantum Materials Database"}, "values": {"electron_mass_mₑ": 0.67, "electron_masses_by_direction_mₑ": {"along b": 0.27, "at 8° from c": 1.7, "at 8° from the normal to the bc plane": 4.6}, "electron_mass_within_layers_mₑ": 0.47, "electron_density_of_states_mass_mₑ": 2.6, "effective_density_of_conduction_states_at_300_K_per_cm3": 1e+20, "conduction_bottom_at": "zone-boundary point k = (1, 0, 0)", "distance_to_the_next_conduction_band_eV": 0.03, "hole_mass_mₑ": 0.18, "hole_masses_by_direction_mₑ": {"at 2° from c": 0.092, "along b": 0.22, "at 2° from the normal to the bc plane": 0.88}, "hole_mass_within_layers_mₑ": 0.13, "hole_density_of_states_mass_mₑ": 0.23, "effective_density_of_valence_states_at_300_K_per_cm3": 2.7e+18, "valence_top_at": "zone-boundary point k = (0, 0, 0.5)", "distance_to_the_next_valence_band_eV": 0.72}, "ground_state": {"method": "r²SCAN+rVV10", "program": "dft", "energy_above_hull_meV_per_atom": 32, "magnetic_order": "none"}, "notes_on_the_results": {"notes": ["HSE06 puts the conduction bottom at zone-boundary point k = (0.5, 0.5, 0), so the electrons' masses may differ from these.", "The gap of these bands, 0.16 eV, is well under HSE06's with spin–orbit coupling, 0.44, so a light band's mass is probably too light.", "The remaining notes are on the crystal's structure and ground state.", "The crystal's relaxation began in space group P-1 with 6 atoms in the primitive cell, and ended within 0.03 Å of the higher symmetry of space group C2/m.", "Another structure of this formula, one built by analogy in space group P2/m, lies 6 meV per atom below the crystal.", "In r²SCAN+rVV10, a gap as narrow as this crystal's is often half the real one, or less."], "on_the_method": {"known_error": "These bands' gap is far from HSE06's, which our tests don't cover, and a light band's mass can then be off by a factor of two or more."}}, "run_times": {"this_property": ["r²SCAN+rVV10 single point with band energies, 2 runs (6 atoms, 144 k-points): 11 s (bands at 1 k-point) and 21 s (bands at 112 k-points) on 4 vCPUs (Intel Xeon).", "r²SCAN+rVV10 single point with band energies, 4 runs (6 atoms, 144 k-points): from 5 s (bands at 305 k-points) to 18 s (bands at 320 k-points) on 16 vCPUs, summing to 42 s.", "BoltzTraP2, band interpolation and Boltzmann transport (6 atoms, 4 bands, 635 irreducible k-points): 12 s on 4 vCPUs (AMD EPYC).", "Together these used 14 vCPU-minutes."]}}